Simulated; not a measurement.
{"formula": "Ta2CTeS", "space_group": "P3m1", "property": "orbital make-up of the electronic states", "method": {"name": "r²SCAN+rVV10, with Löwdin's projections of the states", "program": "our DFT code", "known_error": "In our tests on 61 crystals, our DFT code and VASP agreed within 0.05 eV on a centre and 1 point on a share nine times in ten, but another choice of orbitals often changes a share by 10 to 60% of itself, and typically moves a centre by 0.1 eV, or by 0.3 for an early metal's d and 0.7 for a metal's p."}, "notes": ["Our DFT code projects the states on free atoms' orbitals, made orthogonal by Löwdin's method, and our own script averages over energy, so counts and shares are approximate.", "A shell's centre is the mean energy of the middle 80% of its filled states, over all its element's atoms, and its marks are the means around their 10% and 90% points. Its count includes its share of the bonds, so a formally empty shell has one too.", "Energies are from the Fermi level, and states are counted down to −17 eV. A shell may have gaps between its marks, so its centre is a mean and needn't be a level. Weight in a distant band can pull a mark far out, and the centre too.", "Densities of states are of both spins, and are converged to about 5%, except beside narrow peaks and in dips. Those at the Fermi level are averaged over about 0.1 eV, so beside a steep edge they take in its tail.", "The rest of the states lies in shells that aren't named, such as most elements' outer s, or in no orbital, as between the atoms. Most metals' empty p shells aren't projected on, so their neighbours' counts and shares take in part of that weight.", "These states are calculated without spin–orbit coupling, which would split Ta 5d and Te 5p."], "values": {"filled_shells": {"Ta 5d": {"electrons_per_atom": 3.9, "centre_eV": null, "lower_mark_eV": null, "upper_mark_eV": -0.9}, "C 2p": {"electrons_per_atom": 3.4, "centre_eV": -5.07, "lower_mark_eV": -6.9, "upper_mark_eV": -2.7}, "Te 5s": {"electrons_per_atom": 1.8, "centre_eV": -11.66, "lower_mark_eV": -13.6, "upper_mark_eV": -5.9}, "Te 5p": {"electrons_per_atom": 4.1, "centre_eV": -3.6, "lower_mark_eV": -6.7, "upper_mark_eV": -0.9}, "S 3p": {"electrons_per_atom": 4.5, "centre_eV": -3.83, "lower_mark_eV": -5.9, "upper_mark_eV": -2.0}}, "states_at_the_fermi_level_per_eV_per_atom": 0.2, "mean_states_per_eV_per_atom_in_ranges_from_the_fermi_level": {"−1.5 to 0 eV": 0.33, "−0.3 to 0 eV": 0.097, "0 to 0.3 eV": 0.27, "0 to 1.5 eV": 0.31}, "shares_at_the_fermi_level_percent": {"Ta 5d": 66, "Te 5p": 19, "S 3p": 8, "C 2p": 3, "Te 5s": 1, "the rest": 4}, "states_at_the_fermi_level_per_eV_per_atom_of_its_element": {"Ta 5d": 0.33, "C 2p": 0.026, "Te 5s": 0.006, "Te 5p": 0.2, "S 3p": 0.082}}, "structure": {"cell": {"a": 3.336, "c": 9.148}, "sites": [["Ta", "1a", 0, 0, 0], ["Ta", "1b", "1/3", "2/3", 0.2482], ["C", "1c", "2/3", "1/3", 0.1286], ["Te", "1a", 0, 0, 0.4749], ["S", "1b", "1/3", "2/3", 0.8272]], "relaxed_in": "r²SCAN+rVV10", "starting_structure": "a calculated one from the Open Quantum Materials Database"}, "ground_state": {"method": "r²SCAN+rVV10", "program": "our DFT code", "energy_above_hull_meV_per_atom": 0, "magnetic_order": "none"}, "notes_on_the_results": {"notes": ["Part of Ta 5d lies far down, among the s bands, which pull its lower mark down to −10.0 eV, and can pull its centre too, which comes out at −4.13 eV, so neither is given as a value.", "Within 1.5 eV of the Fermi level the density of states, per eV and atom and averaged over about 0.1 eV, is highest (0.81) at −0.75 eV. It stays above half of that from −1.13 to −0.63 eV. Within 1.5 eV of the Fermi level it is lowest (0.078) at −0.20 eV."]}, "run_times": {"this_property": ["Our DFT code, r²SCAN+rVV10 single point with density of states (5 atoms, 576 k-points, 3,703-point k-mesh for the density of states): 14 s on 16 vCPUs (AMD EPYC)."]}}